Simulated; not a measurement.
{"formula": "TiTaSnC", "space_group": "P-6m2", "property": "orbital make-up of the electronic states", "method": {"name": "r²SCAN, with Löwdin's projections of the states", "program": "our DFT code", "known_error": "In our tests on 61 crystals, our DFT code and VASP agreed within 0.05 eV on a centre and 1 point on a share nine times in ten, but another choice of orbitals often changes a share by 10 to 60% of itself, and typically moves a centre by 0.1 eV, or by 0.3 for an early metal's d and 0.7 for a metal's p."}, "notes": ["Our DFT code projects the states on free atoms' orbitals, made orthogonal by Löwdin's method, and our own script averages over energy, so counts and shares are approximate.", "A shell's centre is the mean energy of the middle 80% of its filled states, over all its element's atoms, and its marks are the means around their 10% and 90% points. Its count includes its share of the bonds, so a formally empty shell has one too.", "Energies are from the Fermi level, and states are counted down to −17 eV. A shell may have gaps between its marks, so its centre is a mean and needn't be a level. Weight in a distant band can pull a mark far out, and the centre too.", "Densities of states are of both spins, and are converged to about 5%, except beside narrow peaks and in dips. Those at the Fermi level are averaged over about 0.1 eV, so beside a steep edge they take in its tail.", "The rest of the states lies in shells that aren't named, such as most elements' outer s, or in no orbital, as between the atoms. Most metals' empty p shells aren't projected on, so their neighbours' counts and shares take in part of that weight.", "These states are calculated without spin–orbit coupling, which would split Sn 5p and Ta 5d.", "The remaining notes are on the crystal's structure and ground state.", "r²SCAN puts grey tin, the reference for Sn, about 0.1 eV per atom too far below white tin, the metal (against the real difference in Mehl et al., arXiv:2010.07168). So a metal's formation energy can be about 0.1 eV too high for each Sn atom, as our fit to measured intermetallics also finds, with a wide scatter. That changes its energy above the hull only where elemental Sn is a competing phase."], "structure": {"cell": {"a": 3.168, "c": 13.929}, "sites": [["Ti", "2g", 0, 0, 0.3342], ["Ta", "2h", "1/3", "2/3", 0.167], ["Sn", "1a", 0, 0, 0], ["Sn", "1d", "1/3", "2/3", 0.5], ["C", "2i", "2/3", "1/3", 0.2548]], "relaxed_in": "r²SCAN", "starting_structure": "a calculated one from the Open Quantum Materials Database"}, "values": {"filled_shells": {"Ti 3d": {"electrons_per_atom": 2.9, "centre_eV": -2.73, "lower_mark_eV": -6.9, "upper_mark_eV": -0.4}, "Ta 5d": {"electrons_per_atom": 4.0, "centre_eV": -3.57, "lower_mark_eV": null, "upper_mark_eV": -0.7}, "Sn 5s": {"electrons_per_atom": 1.4, "centre_eV": -8.16, "lower_mark_eV": -11.1, "upper_mark_eV": -3.7}, "Sn 5p": {"electrons_per_atom": 2.8, "centre_eV": -4.03, "lower_mark_eV": null, "upper_mark_eV": -1.6}, "C 2p": {"electrons_per_atom": 3.3, "centre_eV": -4.53, "lower_mark_eV": -6.1, "upper_mark_eV": -3.2}}, "states_at_the_fermi_level_per_eV_per_atom": 0.55, "mean_states_per_eV_per_atom_in_ranges_from_the_fermi_level": {"−1.5 to 0 eV": 0.33, "−0.3 to 0 eV": 0.48, "0 to 0.3 eV": 0.58, "0 to 1.5 eV": 0.67}, "shares_at_the_fermi_level_percent": {"Ta 5d": 41, "Ti 3d": 40, "Sn 5p": 10, "C 2p": 4, "Sn 5s": 2, "the rest": 3}, "states_at_the_fermi_level_per_eV_per_atom_of_its_element": {"Ti 3d": 0.89, "Ta 5d": 0.9, "Sn 5s": 0.05, "Sn 5p": 0.21, "C 2p": 0.078}}, "ground_state": {"method": "r²SCAN", "program": "our DFT code", "energy_above_hull_meV_per_atom": 58, "magnetic_order": "none"}, "notes_on_the_results": {"notes": ["Part of Ta 5d lies far down, among the s bands, which pull its lower mark down to −8.5 eV, so that isn't given as a value.", "Part of Sn 5p lies far down, among the s bands, which pull its lower mark down to −8.7 eV, so that isn't given as a value.", "Within 1.5 eV of the Fermi level the density of states, per eV and atom and averaged over about 0.1 eV, is highest (0.86) at +1.00 eV. Within 1.5 eV of the Fermi level it is lowest (0.23) at −1.05 eV."]}, "run_times": {"this_property": ["Our DFT code, r²SCAN single point with density of states (8 atoms, 507 k-points, 2,880-point k-mesh for the density of states): 2.0 min on 4 vCPUs (Intel Xeon)."]}}